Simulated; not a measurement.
{"material": "amorphous SiO₂/largely crystalline HfO₂ with an oxide layer of 75% Tb and 25% P", "family": "dipole layers between amorphous silica and largely crystalline hafnia", "design": {"dopant": "Tb", "codopant": "P", "share": 25}, "added_cations_1e14_per_cm2": {"P": 1.81, "Tb": 5.44}, "method": "Learned potentials made this structure. NEP89 quenched the two films, and PET-MAD relaxed them, and then, with every mass set to 25 u, melted the middle of the stack at 5000 K, held it at 3200 K for 4.5 ps, cooled it to 1400 K in 9 ps and then to 100 K, and relaxed it. r²SCAN in our DFT code at 500 eV (PAW, Γ point, dipole correction) then relaxed it for up to 12 steps, towards 0.12 eV/Å. Atoms tagged 0 stayed where the potentials put them, and those tagged 2 moved as one body. The undoped stacks' and crystalline oxides' values were calculated beforehand in our DFT code, with the same PAW files. A threshold shift is the vacuum step of a blank, which is the same stack with a layer of HfO₂, less this stack's. The learned potential is poor for open 4f shells, so it melted Y in place of Tb, and only the DFT relaxation tells the two apart. There Tb is trivalent, with its 4f electrons held in the core, so their levels are left out of the gap. In trials with P alone, no chain of bonds joined the silica to the hafnia in 3 of 16 cells. The shift of such a cell is that of two separate faces with the oxide between them, and not of a bonded gate stack.", "check_against_measurements": "This method missed its check: for six elements, differences between mean shifts were 0.32 V off, where 0.25 was allowed and predicting no change gives 0.44. That supports a large change's direction, and not its size. The other quantities are unchecked. No measured shift was compared for P. No measured shift was compared for Tb.", "limits": "There is no silicon channel, gate metal or fixed charge, and the layer was put at the interface by hand. The potentials have no explicit long-range electrostatics. PET-MAD's energies favour large dipoles more than r²SCAN's do, so it probably exaggerates differences between layers. The slab's free faces can set its gap. The melt's height is fixed by an assumed volume for each oxide, which the added thickness mostly repeats.", "note": "This is one small glass. Its step scatters from glass to glass by 0.6 to 1.2 V, depending on the layer, so only the mean of many is a prediction. A state's shares are as our DFT code divides it among the atoms, and another division would give other shares.", "caution": "Some of these results are doubtful; see the notes after them.", "zero_of_the_shifts": "The blank only adds HfO₂ to HfO₂, which should shift nothing, yet its vacuum step lies 0.26 ± 0.05 V from that of the stack with no layer, for an unknown cause. So the zero of these shifts is unsure by about that much, and those from the blank were mostly more negative than the measured ones.", "threshold_shift_of_all_cells_V": {"mean": -0.314, "standard_error": 0.079, "cells": 126, "mean_from_the_stack_with_no_layer": -0.048}, "r2SCAN": {"vacuum_step_hafnia_less_silica_eV": -0.493, "slab_gap_eV": 4.092, "highest_filled_state_shares": {"Si": 0.0, "O": 0.96, "Hf": 0.04, "Tb": 0.0, "P": 0.0}, "lowest_empty_state_shares": {"Si": 0.02, "O": 0.44, "Hf": 0.45, "Tb": 0.09, "P": 0.01}, "threshold_shift_V": -1.482, "largest_force_left_eV_per_angstrom": 0.125, "dopants": {"P": {"effective_coordination_number": 3.96, "oxygen_bond_angstrom": 1.535, "share_of_its_oxygens_on_Si": 0.12, "share_of_its_oxygens_on_Hf": 0.62}, "Tb": {"effective_coordination_number": 5.04, "oxygen_bond_angstrom": 2.269, "share_of_its_oxygens_on_Si": 0.46, "share_of_its_oxygens_on_Hf": 0.54}}, "Si_O_Si_bridges": 42, "oxygens_on_one_Si": 14, "O_O_bonds": 0}, "structure_from_the_learned_potentials": {"cell_angstrom": [10.5, 10.5, 30.0], "elements": "Si Si O O O Si O Si Si O O Si O O Si O O O O O O Si O O Si Si Si Si O O O Si O O O O Si O Si O O O O O Si O O O Si O O Si O Si O O Si O O O Si O Si O O O O O Si O Si O O O O Hf O Hf O Hf O O Hf O Hf Hf O O Hf O O O Hf O Hf O Hf O O O Hf O Hf O Hf Hf O Hf O O O O O O O O O O O O Hf O O O O Hf Hf O O Hf O O O Hf Hf Hf O Hf O O Hf O O O O O O O O O Tb O O Tb Tb O P O O O O O Tb P Tb Tb", "tags": "0110110001000111101101101011110110011101111111001001001110100000110001002121111122221222211212122111112211122121112121212212121212222122211122111111111111111111111111", "positions_angstrom": [[5.265, 9.789, 6.471], [7.495, 5.768, 9.562], [2.006, 4.486, 13.105], [4.364, 3.748, 6.876], [8.565, 5.236, 10.653], [1.267, 5.786, 12.606], [2.082, 4.79, 7.527], [4.171, 7.804, 8.485], [0.012, 1.104, 7.198], [3.337, 9.277, 12.146], [4.382, 6.175, 8.204], [0.307, 8.926, 6.207], [2.952, 1.602, 7.681], [8.301, 1.96, 12.82], [9.829, 9.529, 11.133], [8.16, 10.497, 14.564], [7.434, 2.34, 10.332], [5.263, 8.869, 7.849], [9.894, 2.997, 11.125], [9.091, 0.432, 10.815], [6.665, 4.502, 8.997], [3.526, 7.576, 11.637], [1.827, 2.939, 9.456], [0.81, 10.486, 6.31], [7.306, 1.289, 13.879], [8.231, 9.89, 6.444], [9.018, 9.128, 14.192], [5.414, 5.735, 11.708], [3.648, 5.488, 15.096], [10.064, 0.605, 16.825], [0.596, 0.721, 8.696], [3.782, 3.88, 15.459], [10.265, 9.08, 15.271], [3.448, 6.298, 5.835], [4.139, 8.991, 5.545], [4.937, 7.424, 12.52], [2.384, 10.409, 11.507], [2.589, 1.166, 12.516], [2.056, 1.378, 9.014], [2.087, 7.172, 12.436], [9.399, 8.405, 10.025], [8.03, 7.906, 14.559], [6.406, 6.456, 10.577], [5.934, 0.788, 13.272], [9.984, 4.512, 10.55], [0.914, 9.81, 11.224], [1.498, 8.148, 5.416], [10.365, 4.466, 9.003], [8.678, 1.924, 11.257], [6.758, 9.815, 5.785], [2.825, 8.132, 7.626], [6.187, 3.245, 9.869], [8.307, 6.558, 8.296], [2.994, 7.885, 6.018], [3.812, 8.017, 10.046], [2.888, 0.521, 10.07], [0.516, 9.794, 16.58], [8.932, 0.849, 6.835], [9.405, 9.073, 12.641], [9.318, 9.075, 5.517], [3.603, 5.219, 7.096], [0.397, 2.699, 7.088], [4.455, 2.186, 7.483], [5.073, 0.924, 6.646], [5.411, 3.888, 11.158], [0.59, 5.466, 11.186], [5.297, 2.321, 8.882], [10.45, 8.149, 7.625], [1.056, 3.74, 8.196], [3.818, 5.778, 11.297], [9.045, 8.014, 8.454], [8.076, 9.159, 7.877], [2.11, 5.584, 24.525], [9.264, 7.226, 19.655], [9.106, 5.584, 24.521], [5.054, 6.754, 14.503], [4.48, 8.663, 14.989], [3.234, 5.7, 20.514], [0.151, 4.016, 15.331], [7.454, 8.663, 19.459], [9.099, 2.774, 24.581], [2.105, 0.333, 24.531], [0.357, 1.625, 24.159], [0.361, 0.372, 22.575], [7.149, 3.937, 16.413], [9.113, 9.463, 23.061], [9.111, 0.335, 24.532], [0.356, 3.098, 22.772], [3.858, 6.874, 24.157], [4.633, 2.554, 19.213], [3.387, 7.304, 17.215], [5.608, 8.024, 24.584], [5.137, 6.566, 18.184], [5.604, 0.333, 24.517], [8.486, 5.427, 19.44], [7.366, 0.366, 22.575], [2.109, 4.211, 23.054], [9.187, 4.283, 20.899], [5.165, 3.731, 16.328], [8.293, 2.659, 17.424], [0.397, 3.253, 20.252], [6.815, 6.73, 19.402], [9.103, 4.209, 23.055], [7.344, 5.62, 22.575], [7.952, 0.988, 20.633], [3.984, 9.306, 20.288], [6.838, 2.639, 20.273], [5.601, 4.213, 23.058], [2.11, 2.776, 24.582], [2.544, 3.576, 16.526], [2.108, 8.026, 24.583], [6.204, 6.453, 16.267], [4.244, 7.368, 20.001], [5.894, 9.492, 20.86], [7.362, 8.344, 22.772], [7.33, 0.202, 18.936], [5.603, 5.582, 24.535], [8.935, 9.511, 20.733], [3.846, 0.364, 22.57], [8.425, 5.117, 14.962], [5.609, 9.455, 23.054], [5.601, 2.774, 24.582], [8.289, 5.38, 17.449], [3.859, 8.34, 22.764], [1.384, 2.249, 18.748], [3.853, 1.624, 24.151], [0.454, 8.354, 19.887], [3.855, 3.088, 22.756], [3.646, 5.184, 18.65], [7.357, 6.873, 24.159], [0.361, 8.344, 22.762], [0.362, 5.621, 22.57], [7.351, 3.094, 22.762], [8.222, 7.094, 16.359], [0.361, 6.877, 24.153], [2.11, 9.462, 23.055], [3.862, 5.617, 22.573], [3.968, 9.258, 16.899], [2.065, 10.161, 16.242], [5.52, 8.609, 18.106], [7.354, 1.627, 24.153], [9.113, 8.024, 24.584], [2.092, 4.116, 20.956], [1.583, 6.71, 19.645], [0.536, 8.891, 17.977], [3.866, 2.799, 14.252], [10.481, 4.5, 18.65], [9.664, 1.706, 20.29], [5.186, 4.453, 20.789], [2.033, 9.22, 20.889], [1.829, 5.784, 17.491], [10.446, 5.953, 13.643], [8.148, 8.697, 17.481], [4.072, 0.318, 14.1], [0.007, 2.758, 17.145], [4.626, 0.587, 16.294], [9.967, 5.305, 14.967], [10.281, 6.387, 16.067], [6.347, 4.38, 18.592], [3.457, 10.256, 18.683], [7.21, 2.22, 15.203], [5.848, 5.335, 13.247], [7.806, 0.565, 16.864], [5.712, 3.48, 19.706], [3.318, 1.805, 17.772], [3.386, 3.298, 12.178]]}, "structure_after_r2SCAN": {"cell_angstrom": [10.5, 10.5, 30.0], "elements": "Si Si O O O Si O Si Si O O Si O O Si O O O O O O Si O O Si Si Si Si O O O Si O O O O Si O Si O O O O O Si O O O Si O O Si O Si O O Si O O O Si O Si O O O O O Si O Si O O O O Hf O Hf O Hf O O Hf O Hf Hf O O Hf O O O Hf O Hf O Hf O O O Hf O Hf O Hf Hf O Hf O O O O O O O O O O O O Hf O O O O Hf Hf O O Hf O O O Hf Hf Hf O Hf O O Hf O O O O O O O O O Tb O O Tb Tb O P O O O O O Tb P Tb Tb", "tags": "0110110001000111101101101011110110011101111111001001001110100000110001002121111122221222211212122111112211122121112121212212121212222122211122111111111111111111111111", "positions_angstrom": [[5.265, 9.789, 6.471], [7.517, 5.765, 9.541], [2.155, 4.666, 13.288], [4.364, 3.748, 6.876], [8.601, 5.26, 10.65], [1.296, 5.796, 12.605], [2.082, 4.79, 7.527], [4.171, 7.804, 8.485], [0.012, 1.104, 7.198], [3.298, 9.299, 12.136], [4.382, 6.175, 8.204], [0.307, 8.926, 6.207], [2.952, 1.602, 7.681], [8.373, 1.965, 12.876], [9.779, 9.49, 11.158], [8.165, 10.386, 14.525], [7.383, 2.331, 10.393], [5.263, 8.869, 7.849], [9.863, 2.935, 11.067], [8.995, 0.372, 10.876], [6.665, 4.502, 8.997], [3.509, 7.599, 11.626], [1.836, 2.939, 9.454], [0.81, 10.486, 6.31], [7.352, 1.234, 13.876], [8.231, 9.89, 6.444], [8.828, 8.943, 14.141], [5.471, 5.862, 11.645], [4.198, 5.563, 14.94], [10.232, 0.367, 16.728], [0.596, 0.721, 8.696], [4.01, 3.986, 15.293], [9.945, 8.663, 15.371], [3.448, 6.298, 5.835], [4.139, 8.991, 5.545], [4.97, 7.49, 12.438], [2.33, 10.431, 11.507], [2.558, 1.213, 12.474], [2.056, 1.378, 9.014], [2.017, 7.216, 12.324], [9.4, 8.386, 10.024], [7.75, 7.773, 14.489], [6.412, 6.536, 10.45], [6.049, 0.724, 13.149], [9.99, 4.465, 10.55], [0.846, 9.84, 11.288], [1.498, 8.148, 5.416], [10.365, 4.466, 9.003], [8.639, 1.892, 11.287], [6.758, 9.815, 5.785], [2.825, 8.132, 7.626], [6.167, 3.254, 9.881], [8.307, 6.558, 8.296], [2.994, 7.885, 6.018], [3.788, 8.032, 10.033], [2.852, 0.479, 10.056], [0.495, 9.433, 16.528], [8.932, 0.849, 6.835], [9.348, 8.915, 12.636], [9.318, 9.075, 5.517], [3.603, 5.219, 7.096], [0.397, 2.699, 7.088], [4.455, 2.186, 7.483], [5.073, 0.924, 6.646], [5.368, 3.924, 11.123], [0.726, 5.242, 11.198], [5.297, 2.321, 8.882], [10.45, 8.149, 7.625], [1.056, 3.74, 8.196], [3.844, 5.818, 11.316], [9.045, 8.014, 8.454], [8.076, 9.159, 7.877], [2.423, 5.384, 24.39], [9.449, 7.041, 19.724], [9.419, 5.384, 24.386], [5.578, 6.901, 14.394], [4.787, 8.71, 14.948], [3.52, 5.546, 20.406], [0.081, 3.682, 14.975], [7.709, 8.5, 19.507], [9.412, 2.574, 24.446], [2.418, 0.133, 24.396], [0.67, 1.425, 24.024], [0.674, 0.172, 22.44], [7.281, 3.866, 16.422], [9.425, 9.263, 22.926], [9.424, 0.135, 24.398], [0.669, 2.898, 22.638], [4.171, 6.673, 24.022], [5.102, 2.237, 19.193], [3.493, 7.252, 17.142], [5.92, 7.823, 24.449], [5.269, 6.59, 18.057], [5.916, 0.133, 24.382], [8.669, 5.276, 19.398], [7.678, 0.166, 22.44], [2.422, 4.011, 22.919], [9.49, 4.11, 20.792], [5.258, 3.589, 16.322], [8.525, 2.563, 17.304], [0.692, 3.162, 20.08], [6.975, 6.622, 19.295], [9.416, 4.009, 22.92], [7.657, 5.42, 22.44], [8.373, 0.882, 20.559], [4.283, 9.249, 19.976], [7.326, 2.569, 20.143], [5.914, 4.013, 22.923], [2.423, 2.576, 24.447], [2.678, 3.775, 16.284], [2.421, 7.826, 24.448], [6.456, 6.354, 16.299], [4.413, 7.254, 19.908], [6.151, 9.276, 20.748], [7.675, 8.144, 22.637], [7.632, 0.065, 18.953], [5.916, 5.381, 24.401], [9.288, 9.361, 20.669], [4.159, 0.164, 22.435], [8.483, 5.029, 14.929], [5.921, 9.255, 22.919], [5.913, 2.574, 24.447], [8.515, 5.334, 17.406], [4.172, 8.14, 22.629], [1.69, 2.284, 18.506], [4.166, 1.424, 24.016], [0.695, 8.163, 19.928], [4.168, 2.888, 22.622], [3.916, 5.048, 18.534], [7.67, 6.673, 24.024], [0.674, 8.144, 22.627], [0.675, 5.421, 22.435], [7.663, 2.894, 22.628], [8.481, 7.0, 16.311], [0.674, 6.677, 24.018], [2.422, 9.262, 22.921], [4.175, 5.417, 22.438], [3.89, 9.243, 16.747], [1.978, 9.554, 15.937], [5.483, 8.657, 18.11], [7.666, 1.427, 24.018], [9.426, 7.824, 24.45], [2.41, 3.924, 20.815], [1.792, 6.506, 19.64], [0.575, 8.569, 17.934], [4.072, 2.914, 14.066], [10.644, 4.376, 18.512], [10.07, 1.534, 20.047], [5.53, 4.242, 20.686], [2.352, 9.049, 20.716], [1.958, 5.716, 17.448], [10.381, 5.856, 13.519], [8.213, 8.532, 17.485], [4.146, 0.306, 13.928], [0.22, 2.621, 16.956], [4.335, 0.63, 16.069], [10.036, 5.07, 14.822], [10.523, 6.045, 15.95], [6.625, 4.192, 18.48], [3.532, 10.326, 18.485], [7.214, 2.079, 15.242], [6.214, 5.512, 13.039], [8.001, 0.444, 16.862], [6.092, 3.28, 19.626], [3.669, 2.038, 17.633], [3.331, 3.412, 12.095]]}, "notes_on_the_results": {"known_limit": "Where our DFT code holds a lanthanide's 4f shell in the core, it uses pslibrary's PAW files with an added f projector. That projector was set by agreement with VASP, so a repeat in VASP isn't wholly independent. "}, "run_times": ["melt and quench of 2 cells with the learned potential PET-MAD, 64 runs (166 atoms): 2,420 to 5,360 s each on 4 vCPUs (AMD EPYC, Intel Xeon).", "r²SCAN relaxation in our DFT code, 128 runs (166 atoms): 146 to 1,028 s each on 16 vCPUs (AMD EPYC, Intel Xeon).", "HSE06 single point in our DFT code, 4 runs (166 atoms): 544 to 955 s each on 16 vCPUs (AMD EPYC, Intel Xeon)."]}